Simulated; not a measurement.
{"material": "amorphous SiO₂/largely crystalline HfO₂ with an oxide layer of 75% Zr and 25% Y", "family": "dipole layers between amorphous silica and largely crystalline hafnia", "design": {"dopant": "Y", "codopant": "Zr", "share": 75}, "added_cations_1e14_per_cm2": {"Y": 1.81, "Zr": 5.44}, "method": "Learned potentials made this structure. NEP89 quenched the two films, and PET-MAD relaxed them, and then, with every mass set to 25 u, melted the middle of the stack at 5000 K, held it at 3200 K for 4.5 ps, cooled it to 1400 K in 9 ps and then to 100 K, and relaxed it. r²SCAN at 500 eV (PAW, Γ point, dipole correction) then relaxed it for up to 12 steps, towards 0.12 eV/Å. Atoms tagged 0 stayed where the potentials put them, and those tagged 2 moved as one body. The undoped stacks' and crystalline oxides' values were calculated beforehand in the DFT code, with the same PAW files. A threshold shift is the vacuum step of a blank, which is the same stack with a layer of HfO₂, less this stack's.", "check_against_measurements": "This method missed its check: for six elements, differences between mean shifts were 0.32 V off, where 0.25 was allowed and predicting no change gives 0.44. That supports a large change's direction, and not its size. The other quantities are unchecked. Measured with Y alone, in other stacks: −0.14 V for 0.1 nm of its oxide, and −0.22 V for 0.7 nm (Zheng et al., IEEE Transactions on Electron Devices, 2022). No measured shift was compared for Zr.", "limits": "There is no silicon channel, gate metal or fixed charge, and the layer was put at the interface by hand. The potentials have no explicit long-range electrostatics. PET-MAD's energies favour large dipoles more than r²SCAN's do, so it probably exaggerates differences between layers. The slab's free faces can set its gap. The melt's height is fixed by an assumed volume for each oxide, which the added thickness mostly repeats.", "note": "This is one small glass. Its step scatters from glass to glass by 0.6 to 1.2 V, depending on the layer, so only the mean of many is a prediction. A state's shares are as the DFT code divides it among the atoms, and another division would give other shares.", "zero_of_the_shifts": "The blank only adds HfO₂ to HfO₂, which should shift nothing, yet its vacuum step lies 0.26 ± 0.05 V from that of the stack with no layer, for an unknown cause. So the zero of these shifts is unsure by about that much, and those from the blank were mostly more negative than the measured ones. This layer's mean shift is negative from the blank and positive from the stack with no layer, so the calculation doesn't show which way it moves a threshold.", "threshold_shift_of_all_cells_V": {"mean": -0.12, "standard_error": 0.061, "cells": 127, "mean_from_the_stack_with_no_layer": 0.141}, "r2SCAN": {"vacuum_step_hafnia_less_silica_eV": -1.443, "slab_gap_eV": 3.73, "highest_filled_state_shares": {"O": 0.95, "Si": 0.02, "Hf": 0.0, "Y": 0.01, "Zr": 0.02}, "lowest_empty_state_shares": {"O": 0.39, "Si": 0.0, "Hf": 0.6, "Y": 0.0, "Zr": 0.0}, "threshold_shift_V": -0.379, "largest_force_left_eV_per_angstrom": 0.051, "dopants": {"Y": {"effective_coordination_number": 5.86, "oxygen_bond_angstrom": 2.305, "share_of_its_oxygens_on_Si": 0.38, "share_of_its_oxygens_on_Hf": 0.54}, "Zr": {"effective_coordination_number": 4.57, "oxygen_bond_angstrom": 2.053, "share_of_its_oxygens_on_Si": 0.38, "share_of_its_oxygens_on_Hf": 0.43}}, "Si_O_Si_bridges": 41, "oxygens_on_one_Si": 14, "O_O_bonds": 0}, "structure_from_the_learned_potentials": {"cell_angstrom": [10.5, 10.5, 29.0], "elements": "O O Si O O O O O O Si Si Si Si O O Si O Si O O O Si Si O O Si O O Si O O O O Si O Si Si O O Si O O O O O O O O Si O O O Si O O O O Si Si Si Si O Si Si O O O O O Si O O Hf O O Hf O Hf Hf O O O Hf Hf O O Hf O Hf O Hf O O O Hf O Hf O O O O O Hf O O O O O O O O O O O O O O O O Hf O O Hf Hf O O O Hf O O Hf Hf O O O Hf O O Hf Hf O Hf Hf Hf Y O O Zr O Zr O Zr O O O O Zr O O O Y O O Zr O O Zr", "tags": "11001001010010001110111011101010100111100110100101100101011000010011101021212121212121112222221211111221222211121111211111121122221122221221212211111111111111111111111", "positions_angstrom": [[9.107, 4.976, 14.494], [4.325, 8.517, 9.769], [0.344, 5.976, 6.078], [9.718, 9.804, 5.266], [2.911, 1.805, 15.311], [4.152, 6.838, 7.764], [7.251, 0.693, 5.15], [7.154, 3.004, 10.214], [0.529, 8.757, 7.385], [6.365, 1.58, 10.426], [0.458, 9.596, 8.757], [3.5, 6.407, 6.337], [3.736, 5.003, 10.739], [6.832, 5.11, 6.628], [0.654, 3.058, 7.809], [5.507, 4.121, 6.496], [6.864, 0.256, 9.575], [9.41, 9.131, 11.288], [7.649, 5.382, 9.019], [6.113, 8.684, 7.77], [2.946, 1.919, 8.264], [4.084, 2.881, 8.907], [7.007, 4.642, 10.355], [4.323, 5.068, 5.88], [9.408, 0.051, 12.014], [2.908, 8.153, 10.469], [3.03, 3.968, 11.853], [5.189, 3.599, 8.004], [1.388, 2.007, 8.738], [5.562, 2.706, 5.624], [7.976, 5.131, 11.55], [8.28, 10.356, 7.354], [6.403, 1.15, 11.991], [6.818, 10.139, 8.037], [4.544, 0.043, 5.234], [2.659, 10.319, 12.751], [4.178, 0.896, 14.874], [1.278, 10.114, 13.528], [9.668, 9.313, 9.67], [5.759, 1.071, 5.787], [3.595, 9.379, 7.384], [7.068, 6.811, 13.679], [5.396, 5.039, 10.722], [9.48, 6.137, 7.007], [3.953, 10.294, 13.718], [8.721, 3.647, 7.358], [3.735, 7.748, 5.375], [1.738, 8.868, 9.602], [0.486, 8.895, 5.75], [1.294, 2.476, 10.282], [0.135, 8.137, 11.835], [1.92, 6.02, 6.555], [4.563, 8.34, 8.188], [7.946, 2.427, 13.803], [1.916, 9.595, 5.306], [3.278, 4.22, 9.401], [0.292, 7.362, 5.181], [8.974, 6.544, 17.472], [6.829, 1.281, 13.54], [8.717, 0.44, 5.882], [3.476, 9.358, 5.756], [0.119, 4.393, 5.599], [10.071, 3.192, 6.593], [2.011, 2.648, 11.731], [9.642, 1.796, 5.88], [0.574, 0.648, 8.381], [6.6, 5.778, 20.289], [2.854, 8.843, 11.968], [4.827, 1.979, 10.028], [8.234, 5.179, 7.495], [8.208, 8.103, 11.613], [5.866, 0.78, 7.384], [6.632, 5.903, 22.323], [0.506, 5.799, 12.911], [4.883, 7.016, 22.032], [2.993, 1.446, 17.331], [6.63, 4.53, 23.795], [5.029, 6.928, 19.709], [1.384, 3.239, 23.423], [6.621, 4.645, 15.82], [3.133, 4.53, 23.794], [1.883, 9.981, 17.554], [8.383, 8.489, 23.419], [4.829, 3.44, 19.115], [1.385, 9.744, 21.836], [4.69, 1.371, 18.559], [8.352, 4.774, 19.642], [3.191, 3.283, 20.158], [3.131, 5.903, 22.321], [3.132, 9.78, 23.795], [10.133, 0.656, 22.319], [10.132, 4.532, 23.796], [3.133, 2.089, 23.85], [6.633, 7.339, 23.848], [1.241, 10.314, 19.537], [1.384, 4.494, 21.839], [1.296, 6.78, 19.236], [10.337, 5.648, 20.201], [8.18, 9.82, 18.263], [9.67, 3.179, 19.613], [8.458, 6.96, 18.978], [8.381, 4.494, 21.84], [8.383, 3.239, 23.423], [6.728, 0.612, 20.239], [10.133, 2.091, 23.847], [3.132, 7.338, 23.846], [4.883, 1.768, 22.033], [10.133, 7.342, 23.847], [1.453, 1.785, 18.691], [4.75, 5.414, 18.43], [0.26, 8.511, 19.542], [8.381, 9.744, 21.835], [3.698, 3.373, 17.373], [9.945, 0.43, 20.182], [9.774, 10.022, 15.878], [3.116, 0.117, 20.239], [8.382, 7.018, 22.031], [3.086, 6.612, 20.254], [6.928, 3.339, 19.244], [0.49, 4.244, 14.277], [1.648, 4.878, 18.418], [1.91, 5.011, 15.392], [1.223, 3.546, 19.812], [6.632, 0.653, 22.322], [4.422, 6.567, 15.878], [7.795, 1.505, 16.708], [10.132, 9.782, 23.789], [1.384, 8.489, 23.419], [4.882, 9.741, 21.838], [1.384, 1.77, 22.032], [8.417, 8.807, 19.889], [3.115, 5.309, 16.899], [4.884, 4.492, 21.837], [6.633, 2.089, 23.849], [6.633, 9.78, 23.794], [4.883, 8.487, 23.421], [0.888, 2.754, 12.899], [8.382, 1.77, 22.031], [3.132, 0.653, 22.323], [3.976, 8.479, 16.522], [1.382, 7.019, 22.03], [5.043, 10.176, 19.714], [10.132, 5.904, 22.323], [4.884, 3.238, 23.421], [9.963, 0.886, 13.894], [4.511, 8.604, 18.524], [3.015, 6.519, 10.831], [7.746, 9.969, 16.207], [8.765, 4.931, 17.554], [6.476, 6.597, 15.457], [6.435, 8.471, 20.084], [8.772, 6.491, 12.708], [7.556, 10.489, 14.232], [2.384, 8.328, 15.161], [5.526, 1.682, 14.462], [2.762, 1.197, 11.919], [8.185, 3.449, 15.583], [4.275, 0.058, 16.297], [8.165, 7.39, 16.386], [5.996, 8.657, 16.067], [8.281, 1.566, 18.95], [0.032, 6.986, 17.384], [10.354, 7.778, 14.594], [1.29, 7.616, 13.323], [10.155, 2.73, 15.349], [2.517, 7.212, 17.582], [0.69, 8.6, 16.241]]}, "structure_after_r2SCAN": {"cell_angstrom": [10.5, 10.5, 29.0], "elements": "O O Si O O O O O O Si Si Si Si O O Si O Si O O O Si Si O O Si O O Si O O O O Si O Si Si O O Si O O O O O O O O Si O O O Si O O O O Si Si Si Si O Si Si O O O O O Si O O Hf O O Hf O Hf Hf O O O Hf Hf O O Hf O Hf O Hf O O O Hf O Hf O O O O O Hf O O O O O O O O O O O O O O O O Hf O O Hf Hf O O O Hf O O Hf Hf O O O Hf O O Hf Hf O Hf Hf Hf Y O O Zr O Zr O Zr O O O O Zr O O O Y O O Zr O O Zr", "tags": "11001001010010001110111011101010100111100110100101100101011000010011101021212121212121112222221211111221222211121111211111121122221122221221212211111111111111111111111", "positions_angstrom": [[9.096, 5.022, 14.459], [4.322, 8.53, 9.769], [0.344, 5.976, 6.078], [9.718, 9.804, 5.266], [2.852, 1.849, 15.266], [4.152, 6.838, 7.764], [7.251, 0.693, 5.15], [7.132, 3.008, 10.181], [0.529, 8.757, 7.385], [6.342, 1.592, 10.404], [0.458, 9.596, 8.757], [3.5, 6.407, 6.337], [3.725, 5.013, 10.713], [6.832, 5.11, 6.628], [0.654, 3.058, 7.809], [5.507, 4.121, 6.496], [6.853, 0.262, 9.572], [9.384, 9.143, 11.264], [7.648, 5.385, 9.014], [6.113, 8.684, 7.77], [2.944, 1.924, 8.233], [4.07, 2.886, 8.891], [6.992, 4.642, 10.338], [4.323, 5.068, 5.88], [9.352, 0.064, 11.986], [2.905, 8.166, 10.466], [3.022, 3.98, 11.83], [5.189, 3.599, 8.004], [1.393, 2.002, 8.723], [5.562, 2.706, 5.624], [7.946, 5.121, 11.546], [8.28, 10.356, 7.354], [6.363, 1.191, 11.974], [6.818, 10.139, 8.037], [4.544, 0.043, 5.234], [2.626, 10.339, 12.746], [4.131, 0.95, 14.846], [1.237, 10.149, 13.509], [9.658, 9.316, 9.65], [5.759, 1.071, 5.787], [3.595, 9.379, 7.384], [7.053, 6.845, 13.641], [5.38, 5.042, 10.696], [9.48, 6.137, 7.007], [3.914, 10.314, 13.722], [8.721, 3.647, 7.358], [3.735, 7.748, 5.375], [1.735, 8.879, 9.602], [0.486, 8.895, 5.75], [1.304, 2.481, 10.263], [0.124, 8.182, 11.821], [1.92, 6.02, 6.555], [4.563, 8.34, 8.188], [7.889, 2.498, 13.779], [1.916, 9.595, 5.306], [3.264, 4.231, 9.376], [0.292, 7.362, 5.181], [8.948, 6.615, 17.431], [6.776, 1.348, 13.519], [8.717, 0.44, 5.882], [3.476, 9.358, 5.756], [0.119, 4.393, 5.599], [10.071, 3.192, 6.593], [2.003, 2.665, 11.715], [9.642, 1.796, 5.88], [0.574, 0.648, 8.381], [6.564, 5.85, 20.246], [2.832, 8.864, 11.963], [4.8, 1.98, 10.012], [8.234, 5.179, 7.495], [8.192, 8.096, 11.56], [5.866, 0.78, 7.384], [6.593, 5.969, 22.282], [0.485, 5.823, 12.862], [4.844, 7.082, 21.991], [2.938, 1.514, 17.288], [6.592, 4.596, 23.754], [4.991, 6.99, 19.659], [1.346, 3.305, 23.382], [6.605, 4.721, 15.813], [3.095, 4.596, 23.752], [1.828, 10.057, 17.512], [8.345, 8.556, 23.378], [4.785, 3.505, 19.05], [1.347, 9.811, 21.795], [4.629, 1.438, 18.525], [8.31, 4.842, 19.596], [3.156, 3.38, 20.105], [3.093, 5.969, 22.279], [3.094, 9.846, 23.754], [10.094, 0.722, 22.278], [10.094, 4.599, 23.754], [3.094, 2.155, 23.808], [6.594, 7.405, 23.806], [1.198, 10.393, 19.495], [1.346, 4.56, 21.798], [1.269, 6.85, 19.183], [10.317, 5.708, 20.154], [8.131, 9.884, 18.215], [9.625, 3.247, 19.58], [8.433, 7.032, 18.939], [8.342, 4.56, 21.799], [8.345, 3.305, 23.381], [6.689, 0.676, 20.196], [10.094, 2.157, 23.806], [3.093, 7.405, 23.804], [4.844, 1.834, 21.991], [10.094, 7.408, 23.806], [1.408, 1.862, 18.664], [4.721, 5.486, 18.378], [0.237, 8.58, 19.49], [8.343, 9.81, 21.794], [3.651, 3.441, 17.316], [9.892, 0.488, 20.136], [9.724, 10.082, 15.802], [3.074, 0.179, 20.199], [8.344, 7.085, 21.99], [3.052, 6.659, 20.213], [6.891, 3.412, 19.185], [0.472, 4.283, 14.24], [1.607, 4.954, 18.358], [1.894, 5.09, 15.326], [1.175, 3.633, 19.76], [6.594, 0.72, 22.281], [4.388, 6.639, 15.829], [7.75, 1.575, 16.666], [10.094, 9.848, 23.747], [1.345, 8.555, 23.378], [4.844, 9.807, 21.797], [1.346, 1.837, 21.991], [8.372, 8.883, 19.847], [3.082, 5.379, 16.847], [4.845, 4.558, 21.796], [6.595, 2.155, 23.807], [6.595, 9.846, 23.753], [4.845, 8.553, 23.38], [0.862, 2.793, 12.862], [8.344, 1.836, 21.99], [3.094, 0.72, 22.282], [3.939, 8.545, 16.481], [1.344, 7.085, 21.989], [5.003, 10.242, 19.675], [10.093, 5.971, 22.282], [4.845, 3.304, 23.38], [9.926, 0.939, 13.84], [4.482, 8.675, 18.484], [3.012, 6.53, 10.817], [7.703, 10.033, 16.166], [8.75, 5.002, 17.514], [6.439, 6.66, 15.415], [6.406, 8.538, 20.047], [8.747, 6.5, 12.678], [7.494, 10.553, 14.204], [2.341, 8.377, 15.127], [5.461, 1.75, 14.421], [2.75, 1.218, 11.919], [8.159, 3.507, 15.555], [4.239, 0.13, 16.275], [8.124, 7.453, 16.351], [5.96, 8.725, 16.028], [8.236, 1.637, 18.909], [0.0, 7.069, 17.341], [10.326, 7.799, 14.566], [1.272, 7.635, 13.303], [10.128, 2.782, 15.315], [2.501, 7.282, 17.549], [0.639, 8.679, 16.19]]}, "run_times": ["melt and quench of 2 cells with the learned potential PET-MAD, 64 runs (167 atoms): 2,131 to 6,857 s each on 4 vCPUs (AMD EPYC, Intel Xeon).", "r²SCAN relaxation, 127 runs (167 atoms): 118 to 1,053 s each on 16 vCPUs (AMD EPYC, Intel Xeon).", "HSE06 single point, 4 runs (167 atoms): 379 to 1,100 s each on 16 vCPUs (AMD EPYC)."]}